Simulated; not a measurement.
{"formula": "NiSe2", "space_group": "Pa-3", "property": "relaxed structure and ground state", "method": {"name": "optB86b-vdW", "program": "VASP 6.6.1", "in_general": "The crystal is relaxed with density functional theory in VASP, a plane-wave PAW code, using optB86b-vdW, a nonlocal van der Waals functional, with spin. DFT starts from a learned potential's guess (PET-MAD or PET-OMat) where that lies near the starting structure, and from the starting structure too where the guess goes far. A few collinear magnetic orders are tried wherever a moment survives, and the relaxation keeps the starting symmetry unless such an order lowers it. All this is at 0 K, for perfectly ordered crystals, without zero-point energy, spin–orbit coupling or a Hubbard U. VASP gives the energies, forces and stresses, and our own optimiser moves the atoms and the cell, with the stress corrected for the finite cutoff."}, "values": {"volume_Å3_per_atom": 17.15, "density_g_per_cm3": 6.99, "formation_energy_eV_per_atom": -0.274, "band_gap_eV": 0.0, "magnetic_order": "none"}, "structure": {"cell": {"a": 5.904}, "sites": [["Ni", "4a", 0, 0, 0], ["Se", "8c", 0.374, 0.374, 0.374]], "relaxed_in": "optB86b-vdW", "starting_structure": "a measured one from the Crystallography Open Database", "before_relaxation": {"space_group": "Pa-3", "cell": {"a": 5.961}, "sites": [["Ni", "4a", 0, 0, 0], ["Se", "8c", 0.38, 0.38, 0.38]]}}, "measured": ["Measured at an unlisted temperature: a = 5.961 Å (Adachi et al., Journal of the Physical Society of Japan 26, 631, 1969; COD 1537617). The relaxed volume is 2.8% smaller. In the measured cell, the relaxed fractional coordinates put every atom within 0.07 Å of its measured place. One Se atom's nearest Se in the measured crystal lies at 2.48 Å, and in the relaxed one those two lie 2.58 Å apart. Either the calculation or the measurement may be at fault, since published coordinates are often much less sure than the cell."], "notes_on_the_results": {"notes": ["Relaxed NiSe₂: space group Pa-3, 12 atoms in the primitive cell, 17.15 Å³ per atom, 6.99 g/cm³", "Neighbours: Ni has 6 Se at 2.45 Å [NiSe₆ octahedron, angles 85 to 95°]. Se has 3 Ni at 2.45 Å and 1 Se at 2.58 Å.", "Formation energy: −0.274 eV per atom, from ferromagnetic fcc Ni (space group Fm-3m) and trigonal Se (space group P3_121).", "Magnetism: no moments. No lower state came from starting with parallel or opposed spins.", "Band gap (optB86b-vdW): none, so it is a metal. The density of states at the Fermi level, averaged over about 0.1 eV, is 0.53 per eV per atom."]}, "run_times": {"this_calculation": ["VASP, optB86b-vdW single point, 8 runs (12 atoms): from 37 s (128 k-points, light settings) to 2.4 min (108 k-points, spin-polarised, light settings) on 16 vCPUs, summing to 12 min.", "VASP, optB86b-vdW single point, 3 runs (24 atoms, spin-polarised, light settings): from 5.3 min (4×4×4 k-mesh) to 6.8 min (64 k-points) on 32 vCPUs (AMD EPYC), summing to 18 min.", "The learned potential PET-OMat, finite-difference Hessian to precondition DFT's relaxation (12 atoms): 10 s on 4 vCPUs (AMD EPYC).", "VASP, optB86b-vdW relaxation (12 atoms, 5×5×5 k-mesh, 5 steps): 4.0 min on 16 vCPUs (AMD EPYC).", "VASP, optB86b-vdW single point with band energies (12 atoms, 250 k-points, bands at 65 k-points): 2.4 min on 16 vCPUs (Intel Xeon).", "Together these used 15 vCPU-hours."]}}